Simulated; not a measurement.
{"formula": "RaFeIO6", "space_group": "P312", "property": "electric field gradients and quadrupole couplings", "method": {"name": "r²SCAN", "program": "dft", "known_error": "In our tests on 74 crystals, none a known magnet or with a U, 83 quadrupole couplings lay typically 10% from the measured ones, but small ones can be far off, and in four salts with nearly degenerate d orbitals Fe's Mössbauer splittings were mostly 1.6 to 3 times too large."}, "notes": ["The gradients are for atoms at rest. Vzz is the tensor's principal value of largest size. A coupling is the size of eQVzz/h, for the isotope's tabulated quadrupole moment Q (Stone, IAEA, INDC(NDS)-0833, 2021).", "Spin–orbit coupling is left out, which can move the gradients at and beside I. In our tests it moved some heavy elements' by next to nothing, and Bi's in Bi₂Se₃ by over half.", "We haven't compared a gradient at Ra with measurement, so the known error doesn't cover it.", "The gradients are those of the magnetic state, whose order, uneven filling of the orbitals or slight distortion can give a site a gradient or an asymmetry that the structure's symmetry forbids. Where it makes a site's atoms differ, the largest is given. An NQR line leaves out the hyperfine field of that order, which would split it.", "The remaining notes are on the crystal's structure and ground state.", "Nearly all the compounds of Ra from which the hull is built are copies of like elements' compounds, so a missing competing phase is likelier than usual.", "r²SCAN can choose the wrong magnetic order, or give one to a crystal that really has none."], "caution": "The crystal's structure or ground state is in some doubt; see the notes after the results.", "structure": {"cell": {"a": 5.255, "c": 5.933}, "sites": [["Ra", "1a", 0, 0, 0], ["Fe", "1d", "1/3", "2/3", 0.5], ["I", "1f", "2/3", "1/3", 0.5], ["O", "6l", 0.3973, 0.0198, 0.6834]], "relaxed_in": "r²SCAN", "starting_structure": "a guess, made by putting other elements into another crystal's structure, with its cell estimated from like compounds, by learned potentials and a fit to DFT's volumes"}, "values": {"sites": {"Ra": {"Vzz_1e21_V_per_m2": -32.7, "asymmetry": 0.0}, "Fe": {"Vzz_1e21_V_per_m2": 2.5, "asymmetry": 0.03}, "I": {"Vzz_1e21_V_per_m2": 0.26, "asymmetry": 0.12, "Vzz_axis": "along c", "isotope": "127I", "quadrupole_coupling_size_MHz": 4.28, "highest_NQR_line_MHz": 1.28}, "O": {"Vzz_1e21_V_per_m2": 13.2, "asymmetry": 0.2, "isotope": "17O", "quadrupole_coupling_size_MHz": 8.16, "highest_NQR_line_MHz": 2.43}}}, "ground_state": {"method": "r²SCAN", "program": "dft", "energy_above_hull_meV_per_atom": 0, "magnetic_order": "antiferromagnetic"}, "notes_on_the_results": {"notes": ["By Löwdin's projections, I's p orbital along the axis of Vzz holds 0.82 electrons, and the two across it 0.83 each on average. These counts move charge from anions to cations, so they compare only between sites with like neighbours, and to about 0.03 electron. In our tests an imbalance of under 0.2 electron followed the gradient poorly.", "The remaining notes are on the crystal's structure and ground state.", "A non-collinear magnetic order, of which none was calculated, is likely to be lower.", "Without a U, the gap in r²SCAN of a compound with moments on an open d shell can be several times too narrow."]}, "run_times": {"this_property": ["r²SCAN single point with electric field gradients (18 atoms, 192 k-points, spin-polarised): 67 s on 16 vCPUs (Intel Xeon).", "r²SCAN single point (18 atoms, 192 k-points, spin-polarised): 81 s on 16 vCPUs (Intel Xeon).", "Together these used 39 vCPU-minutes."]}}